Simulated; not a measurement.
{"formula": "SrMgTe2", "space_group": "Pnma", "property": "lattice thermal conductivity", "of": {"temperature_K": 600}, "method": {"name": "the phonons' Boltzmann equation by relaxation times, with three-phonon and isotope scattering, and wave-like tunnelling between branches, on forces from r²SCAN+rVV10", "program": "The DFT code and phono3py 4.13, with our own scripts for the force constants", "known_error": "In our tests near 300 K, some in PBEsol, crystals that were too anharmonic for this method or had imaginary modes came out at 0.3 to 4 times the measured value."}, "notes": ["The crystal is taken as perfectly ordered, and any mixing of its elements on one kind of site, as in a solid solution, would usually lower the conductivity, and greatly if their masses differ widely.", "An element's sites are numbered in the order in which the structure lists them.", "Wavevectors q are in the reciprocal axes of the conventional cell.", "The values leave out spin–orbit coupling.", "The remaining notes are on the crystal's structure and ground state.", "The gap in r²SCAN+rVV10 is typically 20 to 30% too narrow, by our tests.", "With spin–orbit coupling a gap in r²SCAN+rVV10 is usually too narrow, so it needn't be nearer the real one than the gap without."], "caution": "Some of these results are doubtful; see the notes after them.", "values": {"conductivity_W_per_m_K": null}, "structure": {"cell": {"a": 6.834, "b": 4.632, "c": 17.946}, "sites": [["Sr", "4c", 0.2477, 0.25, 0.0641], ["Mg", "4c", 0.3213, 0.25, 0.8317], ["Te", "4c", 0.2251, 0.25, 0.6843], ["Te", "4c", 0.2531, 0.25, 0.4258]], "relaxed_in": "r²SCAN+rVV10", "starting_structure": "a calculated one from the Alexandria database"}, "ground_state": {"method": "r²SCAN+rVV10", "program": "dft", "energy_above_hull_meV_per_atom": 101, "magnetic_order": "none"}, "notes_on_the_results": {"notes": ["The conductivity isn't settled, since the fitted force constants give imaginary phonons, among them one of 4i cm⁻¹ at q = (0, 0, 1/2) (in the Brillouin zone of Pnma), moving the atoms mostly along b, with 70% of its kinetic energy on Te (39% on Te1 and 31% on Te2) and 24% on Sr, which may be the fit's error or a real instability.", "With the imaginary modes simply left out, phono3py gives 1.1 W/(m K) at 600 K, as a mean over directions, with principal values from 0.80 to 1.4. That is by relaxation times and tunnelling, and without four-phonon scattering. It may be far off, and counts as no value. In our test in DFT, five real crystals with modes of up to 110i cm⁻¹ came out at 0.3 to 1.9 times their measured conductivities.", "In its harmonic spectrum, by frozen waves, a mode at Γ or on the zone's boundary is too soft, beside the calculation's noise, to be sure of its frequency or that it's real."]}, "run_times": {"this_property": ["Drawing of randomly displaced supercells: 2 s on 4 vCPUs (Intel Xeon).", "r²SCAN+rVV10 single point, 90 runs: from 6 s (48 atoms, 4 k-points) to 69 s (80 atoms, 4 k-points) on 16 vCPUs, summing to 42 min.", "r²SCAN DFPT permittivity and Born charges with their ground state (16 atoms, 24 k-points, 128-point k-mesh for the density and further k-points of its own for the field's response): 2.0 min on 16 vCPUs (Intel Xeon).", "phono3py, harmonic phonons, after a fit of force constants to given forces (16 atoms, 495 q-points): 50 s on 16 vCPUs (AMD EPYC).", "phono3py, phonon Boltzmann transport by relaxation times with three-phonon scattering, after a fit of force constants to given forces (16 atoms, 495 q-points): 3.0 min on 16 vCPUs (AMD EPYC).", "Together these used 13 vCPU-hours."]}}